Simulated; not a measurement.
{"formula": "InGaAsP", "space_group": "R3m", "property": "second-order optical susceptibility", "method": {"name": "r²SCAN perturbation theory to third order, for the electrons at low frequency with the ions held, on the structure from r²SCAN+rVV10", "program": "The DFT code, with our own scripts for the figures over directions", "known_error": "The error of these figures isn't known, since our tests against measurement counted no such run."}, "notes": ["The response has local fields but no excitons, and keeps r²SCAN's own gap, which is about 0.4 eV on its k-mesh, though a mesh can miss the band edges."], "caution": "Some of these results are doubtful; see the notes after them.", "values": {"powder_d_pm_per_V": null, "largest_d_with_pump_and_harmonic_polarised_alike_pm_per_V": null}, "structure": {"cell": {"a": 4.065, "c": 20.116}, "sites": [["In", "3a", 0, 0, 0], ["Ga", "3a", 0, 0, 0.4948], ["As", "3a", 0, 0, 0.6158], ["P", "3a", 0, 0, 0.1266]], "relaxed_in": "r²SCAN+rVV10", "starting_structure": "a calculated one from the Alexandria database"}, "ground_state": {"method": "r²SCAN+rVV10", "program": "dft", "energy_above_hull_meV_per_atom": 88, "magnetic_order": "none"}, "notes_on_the_results": {"notes": ["This run failed a check, so its figures are only in these notes, as calculated, and aren't given as values. In r²SCAN+rVV10 the least direct gap is only 0.35 eV, under our limit of 0.7 eV, below which a response of third order depends strongly on the gap, and may not be converged.", "d = χ⁽²⁾/2 in pm/V, with x along a and z along c: d₃₃ = +254, d₃₁ = +53.6, d₂₂ = +7.48, and symmetry gives the rest.", "Kurtz and Perry's root mean square over orientations, as for a powder, is 133 pm/V. With the pump and its harmonic polarised alike, d reaches 254 pm/V, along c.", "The electrons' refractive index at low frequency is 3.365 for light polarised across c and 3.330 along it. Miller's ratio, the powder's d over the cube of the mean susceptibility of 10.2, is 0.124 pm/V. The run bounds its own numerical error at 0.10 pm/V in an entry of d.", "The remaining notes are on the crystal's structure and ground state.", "In r²SCAN+rVV10, a gap as narrow as this crystal's is often half the real one, or less."]}, "run_times": {"this_property": ["r²SCAN DFPT Raman tensors and χ⁽²⁾ with their ground state (4 atoms, 6×6×6 k-mesh, 15×15×15 k-mesh for the density and further k-points of its own for the field's response): 4.6 min on 16 vCPUs (AMD EPYC)."]}}